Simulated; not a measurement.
{"formula": "Fe3B7O13I", "space_group": "R3c", "property": "altermagnetism and spin splitting", "method": {"name": "r²SCAN+U (U = 2.5 eV on Fe)", "program": "dft", "known_error": "Its classing of a given order agreed with a second analysis for all 137 antiferromagnets in our tests, and r²SCAN overstated the largest splitting by 40% in the one metal that we set against photoemission (Yang et al., arXiv:2405.12575)."}, "notes": ["The remaining notes are on the crystal's structure and ground state.", "In our tests on oxides, the gap in r²SCAN with a U missed measured ones by 0.5 eV on average, and was about as often too wide as too narrow.", "r²SCAN+U can choose the wrong magnetic order, or give one to a crystal that really has none."], "structure": {"cell": {"a": 8.674, "c": 21.238}, "sites": [["Fe", "18b", 0.0216, 0.5107, 0], ["B", "6a", 0, 0, 0.1021], ["B", "18b", 0.0038, 0.5007, 0.2515], ["B", "18b", 0.0995, 0.2022, 0.4738], ["O", "6a", 0, 0, 0.4901], ["O", "18b", 0.0018, 0.1593, 0.6061], ["O", "18b", 0.0224, 0.2217, 0.9152], ["O", "18b", 0.0294, 0.4442, 0.6904], ["O", "18b", 0.0767, 0.379, 0.1316], ["I", "6a", 0, 0, 0.2568]], "relaxed_in": "r²SCAN+U (U = 2.5 eV on Fe)", "starting_structure": "a calculated one from the Materials Project"}, "values": {"is_altermagnet": true, "largest_spin_moment_within_a_sphere_μB": 3.4, "wave_type": "d", "mean_splitting_in_the_top_1_eV_of_filled_states_eV": 0.016, "mean_splitting_in_the_bottom_1_eV_of_empty_states_eV": 0.009, "largest_splitting_in_those_filled_states_eV": 0.149, "is_clearly_below_other_sorts_of_order": true, "best_other_order_less_best_altermagnet_meV_per_magnetic_atom": 3.9}, "ground_state": {"method": "r²SCAN+U", "program": "dft", "energy_above_hull_meV_per_atom": 0, "magnetic_order": "antiferromagnetic"}, "notes_on_the_results": {"notes": ["In the calculated order, spins are opposed in 2/3 of the Fe–Fe pairs at 4.06 Å and in 1/3 at 4.34 Å. The real crystal's pattern can be another.", "It is an altermagnet, of d-wave type. No translation or inversion takes one spin's atoms to the other's, but a glide reflection does. So the two spins' bands are split, with a sign that changes across two surfaces through Γ. Of the orders that were searched, the best that isn't an altermagnet lies 3.9 meV per Fe higher. That compares the best order of each sort on the structure and k-points of the search's rougher runs, and so leaves out what each gains by relaxing. An order that alternates from cell to cell is no altermagnet. For each of the 5 distinct ways to double the cell, the one that is most like this order was also run, with no atom moved from this order's own relaxed structure. The lowest of those, which alternates across the (012) planes, lies 4.1 meV per Fe higher. The energy that is given for the best other order counts the lowest of the doubled cells too.", "The splittings leave out spin–orbit coupling, and are between each band and the same band of the other spin at its k-point. A mean splitting is over a mesh of 251 k-points that is skewed to keep off the planes where symmetry allows no splitting. The largest splitting found in the top 1 eV of the filled states is 0.15 eV, between −1.02 and −0.87 eV from the valence top, at the zone-boundary point k = (0, 0.5, 1). Bands are paired in order of energy, which understates a splitting where they cross. Here k is in the reciprocal axes of the conventional cell."]}, "run_times": {"this_property": ["r²SCAN+U single point with band energies (48 atoms, 108 k-points, bands at 125 k-points, spin-polarised): 5.1 min on 16 vCPUs (AMD EPYC).", "r²SCAN+U single point, 6 runs (spin-polarised): from 2.4 min (48 atoms, 4×4×4 k-mesh) to 3.6 min (96 atoms, 32 k-points) on 16 vCPUs (AMD EPYC), summing to 18 min.", "Together these used 6.2 vCPU-hours."]}}